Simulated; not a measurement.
{"material": "amorphous In₇₂Mg₂₈ oxide", "family": "amorphous oxide semiconductors", "design": {"base": "In", "second": "Mg", "second_percent": 28, "third": null, "third_percent": 0, "fourth": null, "fourth_percent": 0}, "nominal_atomic_percent": {"In": 30.51, "Mg": 11.86, "O": 57.63}, "method": "One cell of this glass, which learned potentials quenched from the melt and DFT then relaxed. One cell's values scatter about the glass's. Springs kept the hot anions from pairing. So fast a quench leaves more disorder than a real glass has, and the composition may really crystallise or unmix. VASP then calculated the cells in r²SCAN+rVV10 at one k-point, without spin. A cell counts as relaxed if no force is over 0.15 eV/Å. A learned potential proposes how the ions follow a strain or a field, and directions in which it slides are pinned. That can leave one cell's modulus a fifth too high. The moduli are Voigt's averages, an upper bound. Neighbours are counted within 1.32 times the cation's usual distance to its three nearest anions, and their means are over the cations. The mean bond length averages each kind of bond's median. The formation energy is from the elements' crystals and molecules, whose runs had their own cutoff and k-meshes, with no correction. The electrons' responses are plain r²SCAN's. ε∞ is from our DFT code, by perturbation theory on a 3×3×3 mesh, with the cells as VASP had relaxed them. The ions' part of κ is VASP's, with Born charges from a finite field at one k-point. The spectrum is VASP's, of independent electrons on a 3×3×3 mesh, with the empty bands raised by HSE06's shift. Tauc's line is fitted where α is 30,000 to 200,000 per cm, and no gap is given where it ends well below the cells' lowest transitions. The index is at 633 nm, from our DFT code's ε∞, with that spectrum's dispersion.", "check_against_measurements": {"summary": "Against measurements on dense films and bulk glasses of oxides and oxynitrides, this method's mean error, and its root-mean-square error in a change, were: density 1% low and 5% (45 cases); Young's modulus 18% low and 21% (29 cases); index 1% high and 3% (34 cases); dielectric constant κ 3% low and 37% (76 cases); Tauc gap 13% low and 23% (31 cases, and 1 with no value). Over amorphous materials of all sorts, they were 1% high and 2% for 50 bond lengths, and 1% high and 13% for 53 coordination numbers. No formation energy or thermal conductivity was compared. Those cases had ε∞ from VASP's finite field at one k-point, so the index and κ with our DFT code's ε∞ haven't been compared with measurements.", "properties": {"density": {"bar": "met", "least_change_taken_as_resolved": "12%"}, "Young's modulus": {"bar": "missed, with an error in a change of 21% (23% among films), against a bar of 11% and 64% for predicting no change", "least_change_taken_as_resolved": "26%"}, "refractive index": {"bar": "missed, with an error in a change of 4.1% among films, against a bar of 3.5% and 19% for predicting no change", "least_change_taken_as_resolved": "7%"}, "dielectric constant κ": {"bar": "missed, with an error in a change of 37% (45% among films), against a bar of 15% and 90% for predicting no change", "least_change_taken_as_resolved": "57%"}, "mean bond length": {"bar": "missed, with an error in a change of 2.7% among films, against a bar of 2% and 22% for predicting no change", "least_change_taken_as_resolved": "4%"}, "mean coordination number": {"bar": "missed, with an error in a change of 13% (15% among films), against a bar of 10% and 69% for predicting no change", "least_change_taken_as_resolved": "17%"}}}, "atoms_in_the_cell": {"In": 30, "Mg": 12, "O": 57}, "density_g_per_cm3": 6.018, "youngs_modulus_gpa": 116.658, "mean_coordination": 5.31, "mean_bond_length_angstrom": 2.111, "formation_energy_ev_per_atom": -2.036, "static_dielectric_constant": 13.746, "refractive_index": 2.098, "bulk_modulus_gpa": 117.171, "shear_modulus_gpa": 43.723, "electronic_dielectric_constant": 4.155, "hse06_gap_between_levels_at_gamma_ev": 2.359, "failures": [], "structure_from_the_learned_potential": {"cubic_cell_side_angstrom": 10.878, "positions_angstrom": {"In": [[6.573, 5.48, 8.431], [4.453, 5.812, 5.979], [9.474, 3.644, 7.422], [7.401, 4.566, 4.706], [6.524, 10.157, 2.777], [7.831, 0.289, 7.99], [8.63, 10.421, 0.328], [10.249, 2.143, 4.855], [7.427, 4.991, 0.584], [9.773, 10.134, 3.29], [8.739, 8.019, 8.714], [4.927, 10.012, 6.228], [1.014, 6.506, 7.722], [2.239, 10.399, 3.586], [4.926, 7.285, 2.93], [2.413, 2.619, 0.832], [10.014, 2.417, 0.071], [6.311, 7.914, 10.802], [1.583, 4.166, 5.839], [3.186, 6.094, 10.547], [2.365, 4.918, 3.057], [1.995, 1.076, 6.398], [10.721, 5.506, 10.774], [7.574, 8.212, 5.516], [4.501, 2.216, 3.938], [3.966, 10.631, 1.145], [2.875, 0.202, 9.226], [6.228, 2.102, 10.578], [4.819, 2.512, 7.377], [10.433, 6.828, 4.904]], "Mg": [[10.835, 9.673, 6.373], [7.957, 2.038, 2.528], [1.634, 7.632, 2.236], [8.345, 7.13, 2.402], [7.182, 1.239, 5.289], [1.036, 8.365, 10.13], [1.602, 3.292, 8.857], [2.671, 8.059, 5.33], [10.336, 4.513, 2.745], [0.777, 10.724, 0.897], [10.647, 0.078, 9.012], [4.057, 8.129, 8.388]], "O": [[10.519, 9.683, 10.505], [4.256, 7.821, 6.467], [3.553, 3.359, 2.454], [3.442, 6.274, 1.816], [8.065, 3.028, 0.809], [10.498, 7.021, 9.184], [8.332, 9.056, 2.029], [9.884, 0.811, 1.612], [0.675, 9.382, 2.501], [9.013, 1.066, 9.607], [0.914, 7.924, 6.153], [6.579, 6.628, 1.641], [3.124, 2.686, 5.488], [2.672, 5.857, 4.953], [0.42, 2.578, 6.76], [5.288, 1.228, 5.811], [2.928, 10.22, 5.53], [9.464, 9.782, 7.781], [10.571, 5.318, 6.379], [2.159, 4.817, 7.69], [1.269, 6.869, 0.484], [0.38, 0.289, 4.842], [6.884, 0.657, 1.138], [10.383, 3.909, 9.313], [3.047, 8.389, 3.439], [0.563, 6.216, 3.183], [0.818, 3.581, 3.983], [7.454, 9.353, 9.796], [9.539, 8.805, 4.959], [8.415, 6.445, 4.267], [4.134, 1.411, 10.777], [7.68, 4.449, 6.834], [8.705, 1.794, 6.439], [4.599, 0.261, 3.124], [4.964, 6.879, 9.609], [2.432, 9.767, 10.817], [6.519, 2.761, 3.926], [8.076, 0.439, 3.762], [2.515, 4.184, 10.354], [5.245, 8.988, 1.379], [1.037, 1.493, 10.213], [2.966, 1.969, 8.117], [7.759, 6.461, 9.916], [6.023, 8.671, 4.196], [5.01, 4.55, 7.417], [9.26, 5.688, 1.421], [5.62, 5.693, 4.312], [7.01, 10.155, 6.321], [9.014, 3.407, 3.732], [6.315, 1.621, 8.557], [0.393, 3.758, 1.165], [7.339, 7.264, 7.324], [2.375, 7.459, 8.984], [4.382, 10.014, 8.268], [1.225, 10.589, 7.794], [6.081, 4.155, 10.122], [2.169, 0.799, 1.96]]}}, "structure_relaxed_by_dft": {"cubic_cell_side_angstrom": 10.865, "positions_angstrom": {"In": [[6.563, 5.489, 8.424], [4.413, 5.781, 5.983], [9.459, 3.637, 7.425], [7.384, 4.563, 4.71], [6.517, 10.142, 2.777], [7.819, 0.275, 7.979], [8.621, 10.418, 0.329], [10.215, 2.137, 4.85], [7.41, 4.983, 0.596], [9.77, 10.129, 3.29], [8.738, 8.016, 8.718], [4.919, 9.988, 6.204], [1.016, 6.5, 7.711], [2.247, 10.388, 3.578], [4.917, 7.266, 2.937], [2.419, 2.612, 0.821], [10.009, 2.421, 0.079], [6.313, 7.908, 10.798], [1.566, 4.162, 5.823], [3.192, 6.084, 10.525], [2.344, 4.911, 3.026], [1.992, 1.078, 6.385], [10.709, 5.504, 10.766], [7.562, 8.194, 5.511], [4.486, 2.219, 3.937], [3.97, 10.617, 1.141], [2.869, 0.196, 9.21], [6.225, 2.099, 10.563], [4.823, 2.499, 7.388], [10.419, 6.815, 4.892]], "Mg": [[10.82, 9.66, 6.36], [7.921, 2.049, 2.533], [1.631, 7.624, 2.228], [8.343, 7.121, 2.402], [7.165, 1.23, 5.288], [1.041, 8.354, 10.113], [1.605, 3.292, 8.831], [2.666, 8.04, 5.32], [10.312, 4.504, 2.743], [0.784, 10.711, 0.892], [10.635, 0.088, 8.997], [4.06, 8.119, 8.372]], "O": [[10.505, 9.668, 10.485], [4.252, 7.805, 6.454], [3.552, 3.356, 2.444], [3.438, 6.267, 1.804], [8.06, 3.024, 0.814], [10.492, 7.013, 9.174], [8.323, 9.048, 2.026], [9.888, 0.808, 1.609], [0.676, 9.374, 2.493], [9.003, 1.077, 9.596], [0.91, 7.914, 6.142], [6.572, 6.618, 1.654], [3.108, 2.692, 5.471], [2.649, 5.852, 4.929], [0.419, 2.571, 6.767], [5.268, 1.224, 5.807], [2.915, 10.207, 5.524], [9.456, 9.771, 7.772], [10.55, 5.309, 6.374], [2.174, 4.817, 7.667], [1.274, 6.859, 0.479], [0.373, 0.287, 4.833], [6.876, 0.661, 1.145], [10.374, 3.904, 9.313], [3.046, 8.379, 3.433], [0.548, 6.209, 3.164], [0.795, 3.571, 3.976], [7.442, 9.358, 9.781], [9.528, 8.798, 4.95], [8.401, 6.431, 4.268], [4.141, 1.407, 10.76], [7.671, 4.449, 6.838], [8.692, 1.795, 6.43], [4.596, 0.26, 3.127], [4.975, 6.871, 9.59], [2.43, 9.746, 10.807], [6.501, 2.758, 3.927], [8.075, 0.45, 3.757], [2.519, 4.174, 10.331], [5.239, 8.973, 1.381], [1.039, 1.479, 10.203], [2.961, 1.964, 8.105], [7.763, 6.458, 9.918], [6.011, 8.664, 4.195], [5.009, 4.536, 7.419], [9.246, 5.673, 1.424], [5.607, 5.687, 4.328], [7.006, 10.147, 6.3], [8.984, 3.407, 3.726], [6.322, 1.611, 8.552], [0.408, 3.755, 1.174], [7.336, 7.264, 7.328], [2.38, 7.452, 8.967], [4.381, 10.007, 8.25], [1.221, 10.572, 7.782], [6.079, 4.149, 10.103], [2.176, 0.801, 1.953]]}}, "run_times": ["melt and quench on the learned potential PET-MAD-S 1.6, 6 runs (97 to 99 atoms): 2,292 to 5,435 s each on 16 vCPUs (AMD EPYC, Intel Xeon).", "r²SCAN response to a field in our DFT code, 4 runs (97 to 99 atoms): 25 to 31 s each on one H100."]}